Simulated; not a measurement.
{"formula": "CrF4", "space_group": "C2/c", "property": "a calculation that gave no result", "of": {"calculation": "magnetocrystalline anisotropy", "settings": {"functional": "r2SCAN", "self-consistent": false}}, "method": {"name": "magnetocrystalline anisotropy, for the crystal as relaxed in r²SCAN+U+rVV10 (U = 1 eV on Cr)", "program": "dft"}, "notes": ["The remaining notes are on the crystal's structure and ground state.", "In our tests on five chlorides and bromides, the gap in r²SCAN with a U was up to 1.5 eV too narrow. We have tested no fluoride, whose gap may be several eV too narrow.", "r²SCAN+U+rVV10 can choose the wrong magnetic order, or give one to a crystal that really has none."], "structure": {"cell": {"a": 14.182, "b": 9.485, "c": 7.118, "beta": 102.51}, "sites": [["Cr", "8f", 0.0028, 0.2398, 0.4971], ["Cr", "8f", 0.1913, 0.4978, 0.6156], ["F", "4e", 0, 0.3174, 0.25], ["F", "4e", 0, 0.8222, 0.25], ["F", "8f", 0.0664, 0.1008, 0.103], ["F", "8f", 0.0669, 0.4106, 0.6058], ["F", "8f", 0.109, 0.3503, -0.0011], ["F", "8f", 0.1143, 0.1683, 0.5101], ["F", "8f", 0.1855, 0.4298, 0.3617], ["F", "8f", 0.2098, 0.0976, 0.8906], ["F", "8f", 0.2443, 0.346, 0.7133]], "relaxed_in": "r²SCAN+U+rVV10 (U = 1 eV on Cr)", "starting_structure": "a measured one from the Crystallography Open Database"}, "ground_state": {"method": "r²SCAN+U+rVV10", "program": "dft", "energy_above_hull_meV_per_atom": 0, "magnetic_order": "antiferromagnetic"}, "notes_on_the_results": {"notes": ["The anisotropy is not settled, since the spins' response to spin–orbit coupling comes out unstable. An unstable response may be the method's fault, or the calculated collinear order may be no minimum.", "The remaining notes are on the crystal's structure and ground state.", "Its volume ends 6% smaller than in the measured structure from which it began. The calculation leaves out thermal and zero-point expansion."]}, "run_times": {"this_calculation": ["r²SCAN single point with force-theorem magnetic anisotropy, stopped by an error, 3 runs (40 atoms, 30 k-points, spin-polarised): 92 s to 3.1 min each on 16 vCPUs (AMD EPYC), summing to 6.5 min."]}}